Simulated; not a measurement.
{"formula": "Pd5Pt4", "space_group": "I4/mmm", "property": "electric field gradients and quadrupole couplings", "method": {"name": "r²SCAN", "program": "our DFT code", "known_error": "In our tests on 74 crystals, 83 quadrupole couplings of various elements lay typically 10% from the measured ones, and within 25% four times in five, though small ones can be far off."}, "notes": ["The gradients are for atoms at rest. Vzz is the tensor's principal value of largest size. A coupling is the size of eQVzz/h, for the isotope's tabulated quadrupole moment Q (Stone, IAEA, INDC(NDS)-0833, 2021). A site's number counts its element's sites in the structure's order. The gradients are calculated with harder PAW data than usual, which can change the gradients at elements other than Pt by about a tenth.", "Spin–orbit coupling is left out, which can move the gradients at and beside Pt. In our tests it moved some heavy elements' by next to nothing, and Bi's in Bi₂Se₃ by over half."], "caution": "Some of these results are doubtful; see the notes after them.", "structure": {"cell": {"a": 9.976, "c": 2.753}, "sites": [["Pd", "2a", 0, 0, 0], ["Pd", "8h", 0.3341, 0.3341, 0], ["Pt", "8i", 0.3317, 0, 0]], "relaxed_in": "r²SCAN", "starting_structure": "a calculated one from the Alexandria database"}, "values": {"sites": {"Pd1": {"Vzz_1e21_V_per_m2": -0.79, "asymmetry": 0.0, "isotope": "105Pd", "quadrupole_coupling_size_MHz": 12.6, "highest_NQR_line_MHz": 3.77}, "Pd2": {"Vzz_1e21_V_per_m2": 1.99, "asymmetry": 0.16, "isotope": "105Pd", "quadrupole_coupling_size_MHz": 31.7, "highest_NQR_line_MHz": 9.46}}}, "ground_state": {"method": "r²SCAN", "program": "our DFT code", "energy_above_hull_meV_per_atom": 52, "magnetic_order": "none"}, "notes_on_the_results": {"notes": ["At Pt, a coarser mesh of k-points changes the gradient by 22%.", "By Löwdin's projections, Pt's d orbitals hold 8.94 electrons, and dxy + dx²−y² − (dxz + dyz)/2 − dz² is +0.12, with z along the axis of Vzz. These counts move charge from anions to cations, so they compare only between sites with like neighbours, and to about 0.03 electron. A positive imbalance makes Vzz more positive, but uneven p orbitals, which aren't counted, often outweigh it.", "The gradient at Pd1, Pd2 and Pt is what is left of large parts that cancel. In our repeats of gradients over 0.3 × 10²¹ V/m² that passed our other checks, our DFT code's and VASP's sizes differed by over a quarter at 3 of 36 sites of Pd and 12 of 55 of Pt.", "At Pd1 and Pd2, a coarser mesh of k-points may change the gradient by up to a quarter, or by 0.04 × 10²¹ V/m² where it is small."]}, "run_times": {"this_property": ["Our DFT code, r²SCAN single point with electric field gradients (9 atoms, 3,000 k-points, 800 eV cutoff): 35 s on 16 vCPUs (AMD EPYC).", "Our DFT code, r²SCAN single point with electric field gradients (9 atoms, 1,536 k-points, 800 eV cutoff): 77 s on 4 vCPUs (AMD EPYC).", "Our DFT code, r²SCAN single point (9 atoms, 648 k-points): 24 s on 4 vCPUs (AMD EPYC).", "Together these used 16 vCPU-minutes."]}}